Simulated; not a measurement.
{"film": "amorphous Ga–Zn oxide (Ga:Zn = 1:2)", "defect": "an oxygen vacancy", "method": "Plane-wave PAW DFT in VASP 6.6.1, with the potentials In_d, Ga_d_GW, Zn, O and H, at 450 eV, in a periodic amorphous cell of about 72 metal atoms, made self-consistent at the one k-point (¼, ¼, ¼). Each run begins with a rough one in PBEsol, which in a charged cell gives a BRMIX warning, as it starts from neutral atoms. Every run is a single point at a structure that r²SCAN relaxed in our DFT code, in a cell that a learned potential had quenched. A defect's structure is a minimum from a search about one site. It needn't be the lowest there, nor its charge the stable one. The cell has one defect for about 100 O, and a uniform background cancels any charge. Its O are matched to the perfect film's by the least movement, which also names any vacant site, and a distance from the defect is from the nearest of that site and its H. r²SCAN and LAK are meta-GGAs, and HSE06 is a screened hybrid. A shift is a core electron's binding energy, as XPS sees it, less its element's mean in the perfect cell. An initial-state shift has no hole, and is that of the depth of r²SCAN's 1s level, for the metals too. A shift with the hole comes from the cost in total energy of taking an electron from one atom's O 1s, In 3d, Ga 2p or Zn 2p shell and out of the cell, while the valence electrons relax, without spin, and the atoms and the other core electrons are held. That cost less the 1s level's depth is set against its mean over eight O, or two atoms of that metal, drawn at random from the perfect cell, and the difference is added to the initial-state shift. A defect's cell is aligned with the perfect one on the levels of the half of the atoms that lie furthest from the defect. The atoms described are any hydroxyl's O, the nearest metal to any H on metal and, where electrons are trapped, the nearby metal or pair of metals whose spheres gain most s electrons in r²SCAN. Beside an H, those must also match the metals that hold the electrons in our DFT code. If that leaves no O or no metal, the most changed one is added, which is that within 4 Å whose 1s level the defect moves most, up or down. In, Ga and Zn count as bonded to O within 2.65, 2.35 and 2.5 Å, and to H within 2.45, 2.2 and 2.25, and H to O within 1.3.", "film's_making": "The film is modelled by 7 cubic, periodic and stoichiometric cells of 156 atoms, with no surface and no hydrogen of their own. A learned potential cooled each from a melt, at 30 K/ps from 1,900 to 700 K, at no pressure. Most compositions were cooled more slowly, but those like this one then tend to crystallise. 1 more of this film's cells was dropped for beginning to crystallise. r²SCAN relaxed the cells to zero pressure, though a cube keeps a shear stress of about 1 GPa, and aged them: it put a vacancy (neutral, and +2) or a proton at each O, or a hydride beside each metal atom, relaxed, undid that and relaxed again, and kept any form that was over 0.04 eV lower with no O–O or metal–metal bond. A wider search can still find lower ones. A sputtered or ALD film isn't made so, and its structure may differ.", "known_errors": "An initial-state shift can have the wrong sign beside a defect: in our first 450 or so defects, r²SCAN's hole added 0.4 to 1.0 eV at a hydroxyl, and took 0.3 to 1.0 eV from a metal with trapped electrons, 0.2 ± 0.1 from a hydride's metal and 0.1 ± 0.2 from an O beside a vacancy. Beside a charged defect that was alone, with no free carriers, the shifts would be roughly 0.2 eV higher for each positive charge and lower for each negative one, which can be 100% of them, and that isn't added. The few drawn atoms leave the zero of the shifts with a hole unsure by about 0.04 eV, or 8% of a shift of 0.5 eV. In five defects' cells, a cutoff of 600 eV or four k-points moved r²SCAN's shifts by at most 0.01 eV, or 2% of their mean size. Between gases, such shifts were within about 5% of those of PySCF with all electrons, though each metal had only two or three gases. No larger cell was tried, and no second code has repeated a film.", "lab_check": "Against hydroxyls' measured O 1s shifts in eight crystalline hydroxides and oxyhydroxides, r²SCAN's were 14% (0.16 eV) off on average, mostly too small, which passes our bar of 25%. LAK's and HSE06's were 12% off. In amorphous InGaZnO₄, ZnGa₂O₄ and ZnAl₂O₄, seven separations of O 1s from a metal's line, less the same in that metal's own oxide, were 92% (0.23 eV) off in r²SCAN, which misses that bar, though the sources themselves scatter by 0.1 to 0.3 eV. The shifts of metal–metal bonds in GaSe and InSe had the right sign and were 33% too small, but are too few for a test. No shift at a vacancy or a hydride was checked.", "series": "XPS shifts: oxygen vacancies in amorphous Ga–Zn oxide (Ga:Zn = 1:2)", "cell": {"name": "cell 2, site 131", "atoms_with_no_defect": "Ga24 Zn48 O84", "side_Å": 12.45, "film's_density_g/cm³": 5.14}, "charge": "+2", "metals_about_the_vacant_site_in_the_perfect_film": "Ga2Zn2", "atoms_within_4_Å_of_the_defect_or_described_below,_by_their_numbers_in_this_cell,_xyz_in_Å": "the vacant site: 0.00 0.00 0.00; O 145: 1.11 0.45 0.96; Zn 59: 1.07 0.69 -0.99; Zn 25: -1.03 1.30 1.36; Ga 0: 0.59 -0.95 2.08; O 151: -1.30 -0.70 1.89; O 84: 0.73 -0.83 -2.42; O 122: -1.67 0.53 -2.20; Ga 23: -1.08 -1.17 -2.40; O 110: -1.80 -2.30 -1.11; Zn 29: -2.58 -1.68 0.58; O 117: -2.40 2.05 0.30; O 98: 1.22 -2.61 1.65; O 94: 0.98 2.33 -2.16; O 81: 3.00 1.02 -1.13; Zn 52: 2.96 1.00 1.55; O 124: -0.30 2.79 2.27; Zn 60: -0.72 1.99 -3.09; Zn 37: 1.67 -2.46 -2.37", "about_this_form": ["The film doesn't go back once this defect is undone, so its changes include a lasting rearrangement."], "atoms": [{"line": "O 1s of atom 145", "is": "the most changed O within 4 Å", "neighbours_(and_how_many_O_each_metal_has)": "Ga at 1.86 Å (4 O), Zn at 1.97 Å (4 O), Zn at 2.01 Å (4 O), Zn at 2.34 Å (4 O)", "from_the_defect_Å": 1.54, "in_the_perfect_film": "Ga at 1.92 Å (5 O), Zn at 1.93 Å (4 O), Zn at 1.94 Å (4 O)", "moved_from_there_Å": 1.08, "initial-state_shift_in_r²SCAN_eV": 0.7, "of_which_the_change_from_the_perfect_film_eV": 0.88, "shift_with_the_hole_eV": {"r²SCAN": 0.63, "LAK": 0.64, "HSE06": 0.68}}, {"line": "Ga 2p of atom 23", "is": "the most changed metal within 4 Å", "neighbours": "O at 1.81, 1.84, 1.86 and 1.88 Å; nearest metal Zn at 2.79 Å", "from_the_defect_Å": 2.88, "in_the_perfect_film": "O at 1.79, 1.85, 1.85 and 1.86 Å; nearest metal Zn at 3.07 Å", "moved_from_there_Å": 1.04, "initial-state_shift_in_r²SCAN_eV": 0.13, "of_which_the_change_from_the_perfect_film_eV": 0.36, "shift_with_the_hole_eV": {"r²SCAN": 0.12, "LAK": 0.14, "HSE06": 0.16}}], "other_atoms_within_4_Å": {"columns": "the atom (and its neighbours), its distance from the defect in Å, its initial-state shift in r²SCAN, and the change in that from the perfect film, in eV", "rows": ["Zn 59 (4 O) 1.61 0.55 0.32", "Zn 25 (4 O) 2.15 0.22 -0.11", "Ga 0 (4 O, was 5 O) 2.36 0.48 0.03", "O 151 (GaZn3) 2.40 0.93 0.55", "O 84 (GaZn3, was Ga2Zn) 2.66 0.69 0.39", "O 122 (GaZn2) 2.81 -0.20 0.30", "O 110 (GaZn3) 3.12 0.40 -0.08", "Zn 29 (4 O) 3.13 0.23 -0.05", "O 117 (Zn3, was Zn4) 3.18 -0.56 -0.51", "O 98 (Ga2Zn) 3.32 0.37 -0.01", "O 94 (GaZn3) 3.32 0.27 -0.14", "O 81 (Ga2Zn2) 3.36 -0.06 -0.26", "Zn 52 (4 O) 3.48 0.34 0.20", "O 124 (GaZn2) 3.61 -0.69 -0.09", "Zn 60 (4 O) 3.74 -0.10 -0.07", "Zn 37 (4 O, was 5 O) 3.80 0.30 0.30"]}, "initial-state_shifts_in_r²SCAN_of_the_cell's_83_O": {"mean_change_from_the_perfect_film_of_the_10_within_4_Å_eV": 0.1, "greatest_eV": {"here": 0.93, "at_the_same_sites_in_the_perfect_film": 0.9}, "number_over_+0.8_eV": {"here": 2, "at_the_same_sites_in_the_perfect_film": 3}}, "rough_addition_to_the_shifts_beside_the_defect_if_it_were_alone,_with_no_background_or_free_carriers,_as_a_point_charge_in_the_film's_calculated_static_permittivity_eV": 0.51, "mean_seconds_for_one_hole_on_16_vCPUs,_with_the_last_two_starting_from_r²SCAN's_orbitals": {"the start in PBEsol": 262, "r²SCAN": 290, "LAK": 301, "HSE06": 2711}, "run_times": ["r²SCAN ground state, with core levels and field gradients, in VASP, 2 runs (155 to 156 atoms): 326 to 499 s each on 16 vCPUs (Intel Xeon).", "single points with a core hole in r²SCAN, then LAK, then HSE06, in VASP, 2 runs (155 atoms): 3,163 to 3,966 s each on 16 vCPUs (AMD EPYC).", "LAK ground state, with core levels and field gradients, in VASP (155 atoms): 488 s on 16 vCPUs (AMD EPYC).", "HSE06 ground state, with core levels and field gradients, in VASP (155 atoms): 2,793 s on 16 vCPUs (AMD EPYC)."]}